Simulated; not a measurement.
{"formula": "Mg2MnBr6", "space_group": "P-31m", "property": "magnetocrystalline anisotropy and orbital moments", "method": {"name": "r²SCAN with spin–orbit coupling, in the projected form, by second variation", "program": "dft", "known_error": "On insulators with first-row d³ or high-spin d⁵ ions in our tests, it missed the measured anisotropy by up to 0.35 meV per magnetic atom. On eight of those in the DFT code, second variation missed by up to 0.13 meV, which was half of that crystal's measured value, and gave the wrong sign for one with a tiny anisotropy. r²SCAN has no unique form for spins that can tilt. On 60 random magnets with small cells, in the DFT code but with older PAW data and coarser k-meshes, the spin–orbit part in its multicollinear form, which we trust less, differed from the projected form's by a median of 21%, and had the other sign for 6. In the projected form, second variation came within 10% of self-consistent runs for 56 of the 58 of those that had both."}, "notes": ["These values belong to the calculated collinear order, which may well not be the real one, and another order would have others.", "In the calculated order, spins are opposed in all of the Mn–Mn pairs at 6.26 Å and in none at 6.65 Å. The real crystal's pattern can be another.", "Spin–orbit coupling is added to the collinear state by second variation. In r²SCAN the spin moments within atomic spheres are Mn ±4.51 μB. This calculation leaves out the U, so its moments and gap differ from the ground state's. Without spin–orbit coupling, and on a rough k-mesh, the gap is about 3.4 eV.", "The anisotropy is for 0 K, and includes the dipolar energy. We haven't tested the orbital moments against measurements.", "The remaining notes are on the crystal's structure and ground state.", "In our tests on five chlorides and bromides, the gap in r²SCAN with a U was up to 1.5 eV too narrow.", "r²SCAN+U+rVV10 can choose the wrong magnetic order, or give one to a crystal that really has none."], "caution": "Some of these results are doubtful; see the notes after them.", "values": {"anisotropy_constant_MJ_per_m3": -0.014, "anisotropy_energy_meV_per_magnetic_atom": -0.021, "easy_plane_at_right_angles_to": "c", "direction_is_clear_of_the_known_error": false, "orbital_moments_μB": {"spins along c": {"Mn": 0.013}, "spins along [1 −1 0]": {"Mn": 0.013}}}, "structure": {"cell": {"a": 6.649, "c": 6.258}, "sites": [["Mg", "2c", "1/3", "2/3", 0], ["Mn", "1a", 0, 0, 0], ["Br", "6k", 0.336, 0, 0.2406]], "relaxed_in": "r²SCAN+U+rVV10 (U = 1.7 eV on Mn)", "starting_structure": "a calculated one from the Alexandria database"}, "ground_state": {"method": "r²SCAN+U+rVV10", "program": "dft", "energy_above_hull_meV_per_atom": 0, "magnetic_order": "antiferromagnetic"}, "notes_on_the_results": {"notes": ["The spins come out lying in the plane at right angles to c. Along c they cost 0.0209 meV per magnetic atom more, so K = −0.0140 MJ/m³. K is less than semilocal functionals usually miss by in an insulator, so which direction is easier isn't settled.", "In meV per magnetic atom, the energy along [1 −1 0] less that along c is made of +0.0186 from spin–orbit coupling in second variation and −0.0395 from the dipolar fields between the atoms (without a sample's shape). Half the change in each element's spin–orbit energy is Mg +0.0000, Mn +0.0138, Br +0.0037. That splits what two elements cause together equally between them, and would add up to the first part if second order were exact.", "Orbital moments are means over a site's atoms, projected on orthogonalised (Löwdin) atomic orbitals, in second variation, and positive where parallel to the atom's spin.", "The dipolar part is summed over the spin density of the run without spin–orbit coupling. It leaves out each atom's field on itself, taking an atom to be all the points that lie nearest to it. With touching spheres as the atoms, it would be −0.0388 meV per magnetic atom, in place of −0.0395.", "In its projected form, r²SCAN sees the spin density only along the direction that is being tested, so a tilt of the spins away from that direction has no exchange field.", "The finest k-mesh has 256 points, with a smearing of 0.05 eV. The directions are compared by their free energies at that smearing. The PAW data and the cutoff, of 528 eV, are the defaults of the DFT code."]}, "run_times": {"this_property": ["r²SCAN single point (18 atoms, 32 k-points, spin-polarised): 23 s on 4 vCPUs (Intel Xeon).", "NumPy and SciPy, dipolar sum over the spin density: 22 s on 4 vCPUs (Intel Xeon).", "r²SCAN single point with force-theorem magnetic anisotropy, continued from the converged state, 2 runs (18 atoms, 32 k-points, spin-polarised): 75 s and 3.5 min (256-point k-mesh for the non-self-consistent bands) on 4 vCPUs (Intel Xeon).", "Together these used 22 vCPU-minutes."]}}